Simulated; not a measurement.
{"formula": "BaLaCuTeS2", "space_group": "Cmcm", "property": "relaxed structure and formation energy", "method": {"name": "r²SCAN+rVV10", "program": "dft"}, "notes": ["A learned potential took the relaxation's first steps, and DFT finished it. No distortion of lower symmetry was looked for, except any that an order of spins or orbitals brings, so the crystal may be unstable against one.", "The values with spin–orbit coupling rest on a further run, with no atom moved. All the others leave it out.", "The hull is built from a list of measured and predicted phases of these elements, in the same method. Most of those were relaxed by a learned potential and then loosely by DFT, which in a few left the potential's cell as it was.", "In our tests the cohesive energies of 22 transition metals missed by 0.4 eV per atom on average, and a compound carries its elements' errors in proportion.", "Our list of phases has no other structure of this formula, so none was compared.", "r²SCAN+rVV10 puts Cu's and Ag's filled d levels too high, so such a compound's gap is typically 0.6 to 1.1 eV too narrow, and can close."], "values": {"formation_energy_eV_per_atom": -1.801, "energy_above_hull_meV_per_atom": 66, "cohesive_energy_eV_per_atom": 5.01, "band_gap_eV": 1.19, "gap_is_direct": false, "least_direct_gap_eV": 1.24, "density_g_per_cm3": 5.03, "volume_Å3_per_atom": 29.22, "magnetic_order": "none", "formation_energy_with_spin_orbit_eV_per_atom": -1.799, "band_gap_with_spin_orbit_eV": 1.15, "least_direct_gap_with_spin_orbit_eV": 1.19, "dimensions_of_bonding": 3, "is_polar": false, "nearest_neighbours_Å": {"Cu–S": 2.33, "Cu–Te": 2.66, "La–S": 2.89, "Ba–S": 3.19}, "neighbours": {"Ba": "4 S at 3.19 Å and 2 Te at 3.44 Å [BaS₄Te₂ trigonal prism]", "La": "4 S at 2.89 Å and 2 Te at 3.17 Å [LaS₄Te₂ octahedron, angles 85 to 95°]", "Cu": "2 S at 2.33 Å (108° apart) and 2 Te at 2.66 Å [CuS₂Te₂ tetrahedron]", "Te": "2 Cu at 2.66 Å (105° apart), 2 La at 3.17 Å and 2 Ba at 3.44 Å", "S": "1 Cu at 2.33 Å, 2 La at 2.89 Å and 2 Ba at 3.19 Å"}, "shortest_distances_of_other_pairs_Å": {"Ba–Cu": 3.53, "La–Cu": 3.6}, "lowest_mixture_of_other_formulas": [{"formula": "BaLaCuS3", "space_group": "Pnma", "share_of_atoms": 0.5, "formation_energy_eV_per_atom": -2.018, "structure_is_from": "the Materials Project"}, {"formula": "LaCuTeS", "space_group": "P2_1/c", "share_of_atoms": 0.333, "formation_energy_eV_per_atom": -1.516, "structure_is_from": "the Materials Project"}, {"formula": "BaTe", "space_group": "Fm-3m", "share_of_atoms": 0.167, "formation_energy_eV_per_atom": -2.114, "structure_is_from": "the Materials Project"}], "energy_above_that_mixture_meV_per_atom": 66}, "structure": {"cell": {"a": 4.226, "b": 14.329, "c": 11.583}, "sites": [["Ba", "4c", 0, 0.2204, 0.25], ["La", "4a", 0, 0, 0], ["Cu", "4c", 0, 0.5228, 0.25], ["Te", "4c", 0, 0.9098, 0.25], ["S", "8f", 0, 0.3813, 0.587]], "relaxed_in": "r²SCAN+rVV10", "before_relaxation": {"source": "a calculated one from the Open Quantum Materials Database", "space_group": "Cmcm", "cell": {"a": 4.212, "b": 14.704, "c": 11.451}, "sites": [["Ba", "4c", 0, 0.2199, 0.25], ["La", "4a", 0, 0, 0], ["Cu", "4c", 0, 0.5219, 0.25], ["Te", "4c", 0, 0.908, 0.25], ["S", "8f", 0, 0.3825, 0.5859]]}}, "notes_on_the_results": {"notes": ["Through its 2 Te and 4 S, Ba shares faces with 2 Ba, edges with 2 La and 3 Cu, and corners with 8 La and 2 Cu. Through its 2 Te and 4 S, La shares edges with 2 Ba, 2 La and 4 Cu, and corners with 8 Ba and 2 La (La–Te–La 132°). Through its 2 Te and 2 S, Cu shares edges with 3 Ba and 4 La, and corners with 2 Ba and 2 Cu (Cu–Te–Cu 105°).", "The formation energy is relative to bcc Ba, double hcp La, fcc Cu, trigonal Te and orthorhombic S₈.", "No moments survive from a start with parallel spins.", "The band gap is indirect, from Γ to the zone-boundary point k = (0, 1, 0). The least direct gap lies at the zone-boundary point k = (0, 1, 0). Here k is in the reciprocal axes of the conventional cell."], "on_the_method": {"known_error": "On compounds with a large volume per atom in our tests, it missed measured formation enthalpies by 0.06 eV per atom and volumes by 1.7% on average. Its competing phases and elements may have used any of our builds. Put on one zero, their energies agreed within 0.13 meV per atom in nine of ten, but about one magnetic run in fifty ended in another state."}}, "run_times": {"relaxation_and_ground_state": ["The learned potential PET-MAD, first guess at the structure, which DFT may not use (12 atoms): 13 s on 4 vCPUs (Intel Xeon).", "r²SCAN+rVV10 single point, 3 runs (12 atoms): from 13 s (24 k-points) to 23 s (108 k-points) on 4 vCPUs (AMD EPYC), summing to 58 s.", "r²SCAN+rVV10 relaxation (12 atoms, 24 k-points, 5 steps): 26 s on 4 vCPUs (AMD EPYC).", "r²SCAN+rVV10 single point with band energies (12 atoms, 24 k-points, bands at 57 k-points): 12 s on 16 vCPUs (AMD EPYC).", "r²SCAN+rVV10 single point with band energies (12 atoms, 24 k-points, bands at 8 k-points): 14 s on 4 vCPUs (AMD EPYC).", "r²SCAN+rVV10+SOC single point with band energies (12 atoms, 24 k-points, bands at 12 k-points): 15 s on 16 vCPUs (AMD EPYC).", "Together these used 15 vCPU-minutes."]}}